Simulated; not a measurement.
{"formula": "Sr2ZnMoO6", "space_group": "I4/m", "property": "point defect", "of": {"defect": "Tb on Sr's site"}, "method": {"name": "r²SCAN supercell at one k-point, searched from several starting structures in PBEsol, corrected for its size, and set against HSE06's band edges, with the 4f electrons of Tb held in the core, as many as Tb³⁺ has", "program": "VASP 6.6.1, with our DFT code for the band edges and the permittivity, and pydefect 0.10.1 for the correction", "known_error": "This sort of defect wasn't checked systematically, but donors' levels deeper than 0.1 eV were 0.4 eV from measured ones on average, and anion vacancies' 0.6 eV; any level at which the 4f shell of Tb gains or loses an electron is missing, and so is any charge that needs one; formation energies were 0.5 eV off for Schottky and Frenkel pairs, nearly all in halides, and a like calculation of neutral oxygen vacancies was 0.8 eV off."}, "notes": ["Charges from +1 to −1 were calculated, in a supercell of 60 atoms whose images lie 9.7 Å apart. There, at one mean-value k-point, away from Γ, VASP relaxed ten defect structures with PBEsol, and then, with r²SCAN, the best at each charge that the defect held. A relaxation stops, often at its first step in the second functional, once it is predicted to gain under 4 meV more in the first or 8 meV in the second, and that gain is counted. One that runs out of steps may have up to 50 meV left. The size correction (after Kumagai and Oba) uses a static permittivity of 30 to 37 by axis.", "Only the nearest neighbours are listed, so longer bonds may be left out. In such a compound of Mo, HSE06's gap may be too wide as well as too narrow, and the levels' depths err with it. The edges' error also passes into the formation energies of charged states, and of those with a shallow or localised carrier.", "The remaining notes are on the crystal's structure and ground state.", "The gap in r²SCAN is typically 20 to 30% too narrow, by our tests."], "caution": "Some of these results are doubtful; see the notes after them.", "values": {"host_band_gap_eV": 3.64, "stable_charges": [1, 0], "further_charges_may_be_stable": true, "transition_levels": [{"charges": "+1/0", "above_valence_band_eV": 2.9, "below_conduction_band_eV": 0.74, "kind": "electron localised at the defect"}], "formation_energy_with_fermi_level_at_valence_band_top_eV": {"+1": -1.97, "0": 0.93}, "formation_energy_with_fermi_level_in_mid_gap_eV": -0.15, "growth_for_these_energies": {"favours_the_defect": "most", "chemical_potentials_from_elements_at_0_K_eV": {"Tb": -4.79, "Sr": -2.79}, "in_equilibrium_with": ["solid ZnO from the Materials Project", "solid Sr₃MoO₆ (structure by analogy)", "solid SrMoO₄ from the Materials Project", "solid Tb₂O₃ from the Materials Project", "solid Sr₄Zn₅₁ from the Materials Project"]}, "unpaired_electrons_outside_4f_shells": {"+1": 0, "0": 1}, "capture_of_a_carrier": {"charge_before": 0, "captures": "hole", "zero_phonon_line_eV": 2.9, "relaxation_energy_eV": 0.78, "mean_phonon_energy_meV": 71, "huang_rhys_factor": 11.0, "classical_barrier_to_nonradiative_capture_eV": 1.45, "emission_peak_if_radiative_eV": 2.12, "emission_width_at_300_K_eV": 0.59}}, "structure": {"cell": {"a": 5.562, "c": 8.019}, "sites": [["Sr", "4d", 0, 0.5, 0.25], ["Zn", "2a", 0, 0, 0], ["Mo", "2b", 0, 0, 0.5], ["O", "4e", 0, 0, 0.2607], ["O", "8h", 0.2189, 0.302, 0]], "relaxed_in": "r²SCAN", "starting_structure": "a measured one from the Crystallography Open Database"}, "ground_state": {"method": "r²SCAN", "program": "our DFT code", "energy_above_hull_meV_per_atom": 3, "magnetic_order": "none"}, "notes_on_the_results": {"notes": ["Aligned by the mean electrostatic potential, HSE06's valence-band top lies 0.89 eV below r²SCAN's, and its conduction-band bottom 0.24 eV above r²SCAN's, whose gap is 2.52 eV with the supercell's settings. Unless it is said below, a deep level stays put while those edges move, so its depth changes by that edge's shift.", "At the level (+1/0) the electron is localised on a single Mo (one with 6 O neighbours). Its energy is taken from the orbital that it fills, in the distorted cell with that orbital empty, since r²SCAN would spread it out, and moves with the conduction-band bottom from r²SCAN to HSE06. It isn't known whether the defect can turn negative, since no starting structure put a second electron into the first one's distortion.", "At a charge of +1, it has 10 O at 2.37 to 3.17 Å, where Sr had 12 O at 2.59 to 3.05 Å (of which 2 O are now 3.01 to 3.09 Å away). At a charge of 0 the defect has the localised electron. 69% of its orbital is on one Mo, with 15% in all on two O nearby. The Mo's 6 bonds to O, of 1.88 to 1.99 Å, change by between −0.01 and +0.09 Å.", "The competing phases have Tb only as trivalent, so a real phase with another valence could raise the defect's least cost. These energies put the crystal 3 meV per atom above its competing phases of other formulas, which is within the functional's error, so it is taken as level with them, which narrows the chemical potentials' range or fixes them.", "At a charge of 0 the defect can capture a hole from the valence-band top, which frees 2.90 eV. The atoms then move, by 2.3 amu^½ Å in mass-weighted distance, and give 0.78 eV to phonons, so the emission peaks at 2.12 eV. Of that relaxation, 0.35 eV is the correction for the cell's size, mostly for the ions' polarisation beyond it. The motion and its forces are only those within the cell. By the forces that set off that motion, the phonons' mean energy is 71 meV, and so the Huang–Rhys factor is 11. That makes the band 0.55 eV wide at half its height in the cold, and 0.59 eV at 300 K. The two states' parabolas cross 1.4 eV up, which is the classical barrier to capture without light. Any error in HSE06's gap passes into these energies. Stiff modes rule the phonons' mean energy, so the Huang–Rhys factor is a lower bound. This isn't the light of a transition within Tb's own d or f shells, which wasn't calculated. The hole is taken from its band's edge, though by this method it first traps itself in this crystal, by 0.40 eV, which would lower the zero-phonon line by as much. In our tests in GaN, this method's emission peaks were 0.15 to 0.9 eV too low.", "The 4f electrons of Tb are held in the core, so any band edge, level or trapping that they would bring is left out. At a charge of −1 the extra electrons spread widely from each of the search's usual starting structures that settled in PBEsol, whose conduction band lies too low. So four distorted starting structures were relaxed again at a k-point where that band lies 0.05 eV higher. None gave a settled structure with those electrons localised in the gap. A DX centre isn't ruled out.", "By this method an electron also traps itself in the perfect crystal, by 0.37 eV, so no more than the rest of its depth binds it to the defect.", "O₂ is taken as no richer than at 1000 K and 1 bar, and all else is at 0 K. With the Fermi level less than 1.97 eV above the valence-band top its energy is below zero, so it would form until it had pushed the Fermi level back."]}, "run_times": {"this_property": ["Our DFT code, r²SCAN single point (10 atoms, 4×4×4 k-mesh): 12 s on 4 vCPUs (AMD EPYC 7R43).", "Our DFT code, HSE06 single point with band energies (10 atoms, 4×4×4 k-mesh, bands at 4 k-points): 35 s on 16 vCPUs (AMD EPYC).", "Our DFT code, r²SCAN single point with band energies (10 atoms, 6×6×6 k-mesh, bands at 4 k-points): 8 s on 4 vCPUs (AMD EPYC).", "Our DFT code, r²SCAN DFPT Γ-point phonons, permittivity and Born charges with their ground state (10 atoms, 5×5×5 k-mesh, further k-points of its own for the field's response): 21 s on 16 vCPUs (AMD EPYC).", "pydefect, finite-size charge corrections, 16 runs: 2 to 3 s each on 4 vCPUs (AMD EPYC), summing to 40 s.", "Its runs, timed or not, include those on the perfect crystal, and any on an element, but not those behind its hull of competing phases."]}}